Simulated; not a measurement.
{"formula": "Ru2GaSn", "space_group": "P4/mmm", "property": "Mössbauer parameters", "of": {"nucleus": "99Ru"}, "method": {"name": "r²SCAN", "program": "dft", "known_error": "In our tests its isomer shifts missed 11 measured ones by 0.06 mm/s on average, of a range of 1.9."}, "notes": ["The parameters are for atoms at rest. Velocities are for the γ ray of 89.4 keV. The coupling is eQVzz, for the excited level's tabulated quadrupole moment Q of +231 mb (Stone, IAEA, INDC(NDS)-0833, 2021).", "The isomer shift is against Ru metal, from the density at the nucleus by a straight line that is fitted to the measured shifts of 11 sites. Four of those are complex ions, which we calculated in salts of our own choice. We haven't compared this nucleus's calculated couplings with measured ones.", "Spin–orbit coupling is left out, which can move the gradients at and beside Sn. In our tests it moved some heavy elements' by next to nothing, and Bi's in Bi₂Se₃ by over half."], "values": {"sites": {"Ru": {"isomer_shift_mm_per_s": -0.71, "quadrupole_coupling_mm_per_s": -0.06, "Vzz_1e21_V_per_m2": -0.75, "asymmetry": 0.57, "Vzz_axis": "at right angles to c"}}}, "structure": {"cell": {"a": 4.384, "c": 3.119}, "sites": [["Ru", "2e", 0, 0.5, 0.5], ["Ga", "1a", 0, 0, 0], ["Sn", "1c", 0.5, 0.5, 0]], "relaxed_in": "r²SCAN", "starting_structure": "a calculated one from the Alexandria database"}, "ground_state": {"method": "r²SCAN", "program": "dft", "energy_above_hull_meV_per_atom": 39, "magnetic_order": "none"}, "notes_on_the_results": {"notes": ["By Löwdin's projections, Ru's d orbitals hold 7.63 electrons, and dxy + dx²−y² − (dxz + dyz)/2 − dz² is +0.01, with z along the axis of Vzz. These counts move charge from anions to cations, so they compare only between sites with like neighbours, and to about 0.03 electron. A positive imbalance makes Vzz more positive, but uneven p orbitals, which aren't counted, often outweigh it.", "The remaining notes are on the crystal's structure and ground state.", "Another structure of this formula, one built by analogy with a form of Ru₂GaGe, in space group Fm-3m, lies 18 meV per atom below the crystal."]}, "run_times": {"this_property": ["r²SCAN single point with electric field gradients (4 atoms, 16,200 k-points): 12 s on 16 vCPUs (Intel Xeon).", "r²SCAN single point with electric field gradients (4 atoms, 6,422 k-points): 21 s on 4 vCPUs (Intel Xeon).", "r²SCAN single point (4 atoms, 3,388 k-points): 18 s on 4 vCPUs (Intel Xeon).", "Together these used 5.8 vCPU-minutes."]}}